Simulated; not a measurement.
{"formula": "Cd4ZnO5", "space_group": "I4", "property": "spontaneous polarisation and its reversal", "method": {"name": "r²SCAN, by the Berry phase along a path from a relaxed non-polar structure, at 0 K", "program": "The DFT code, with our own scripts for that structure, the path, the branch and the barrier", "known_error": "In our tests on 22 ferroelectric phases, the polarisation at 0 K was typically 28% from the one measured at finite temperature and usually too high, by half or more in all five with barriers under 5 meV per atom. At worst it was 6.6 times the measured one in SrBi₂Ta₂O₉ and 3.5 times in Sn₂P₂S₆, or 1.9 and 2.3 times other published values, which we took up only after seeing those misses. No measurement tests the barrier or the field."}, "notes": ["The polarisation is the change from the reference, a non-polar structure halfway to the reversed crystal, on the one branch that the Berry phase follows over 5 points of a path from there to the crystal, which are interpolated and not relaxed. It is the charge that this route carries, and one that moves other atoms, or turns whole molecules, can give another size or the opposite sign.", "The reference was relaxed with its symmetry held, and is given with its own axes, origin and order of sites.", "The shifts of the crystal's sites run from the reference to the crystal, and are measured from the mean of the O atoms.", "The reference is the top of the path. Another route could be easier.", "The ideal field comes from the path's steepest slope of the energy against the polarisation, with the whole crystal turning over at once. Real crystals switch at far lower fields, by moving the walls between domains, if they don't break down first.", "The search went on to far references, which take a large shear, or a shift of over 1.2 Å for some atom or 0.56 Å as a root mean square.", "Of three far references that were found, DFT was given only the one that a learned potential, PET-OMat, chose after relaxing each itself. No value here is the potential's.", "The remaining notes are on the crystal's structure and ground state.", "The gap of an oxide of Zn, Cd, In or tetravalent Sn in r²SCAN is often half the real one."], "caution": "Some of these results are doubtful; see the notes after them.", "structure": {"cell": {"a": 7.285, "c": 4.677}, "sites": [["Cd", "8c", 0.0985, 0.2977, 0], ["Zn", "2a", 0, 0, 0.4823], ["O", "2a", 0, 0, 0.0239], ["O", "8c", 0.0885, 0.2823, 0.5037]], "relaxed_in": "r²SCAN", "starting_structure": "a calculated one from the Alexandria database"}, "values": {"spontaneous_polarisation_μC_per_cm2": 8.1, "switching_barrier_upper_bound_meV_per_atom": 0.3, "polar_well_depth_upper_bound_meV_per_atom": 0.3, "ideal_switching_field_upper_bound_MV_per_cm": 0.9, "its_components_along_the_axes_μC_per_cm2": {"c": -8.1}, "quanta_between_branches_μC_per_cm2": {"c": 60.4}, "shifts_along_the_polarisation_Å": {"Cd": 0.04, "Zn": 0.12, "O1": -0.08, "O2": 0.02}, "reference_band_gap_eV": 0.22, "reference_energy_above_the_crystal_meV_per_atom": 0.3, "reference_structure": {"space_group": "I4/m", "cell": {"a": 7.298, "c": 4.651}, "sites": [["Cd", "8h", 0.2025, 0.4014, 0], ["Zn", "2a", 0, 0, 0], ["O", "2b", 0, 0, 0.5], ["O", "8h", 0.088, 0.7181, 0]]}}, "ground_state": {"method": "r²SCAN", "program": "dft", "energy_above_hull_meV_per_atom": 51, "magnetic_order": "none"}, "notes_on_the_results": {"notes": ["So low a barrier is near the least that the calculation resolves, and heat or zero-point motion may leave the real crystal non-polar.", "The path has a gap at every point that was calculated.", "A far one, in space group I4/mmm, lies 111 meV per atom above the crystal. It gives no polarisation, since it has no gap, or one under 0.15 eV, in r²SCAN (whose gaps are usually too narrow)."]}, "run_times": {"this_property": ["r²SCAN relaxation, 2 runs (10 atoms, 160 k-points): 18 s (5 steps) and 20 s (7 steps) on 4 vCPUs (AMD EPYC).", "r²SCAN relaxation (10 atoms, 320 k-points, 2 steps): 7 s on 16 vCPUs (AMD EPYC).", "r²SCAN single point, 2 runs (10 atoms): 12 s (320 k-points) and 19 s (768 k-points) on 4 vCPUs (AMD EPYC).", "r²SCAN single point with band energies (10 atoms, 180 k-points, bands at 192 k-points): 9 s on 16 vCPUs (AMD EPYC).", "r²SCAN single point with band energies (10 atoms, 180 k-points, bands at 25 k-points): 10 s on 4 vCPUs (AMD EPYC).", "r²SCAN single point with Berry-phase polarisation, 5 runs (10 atoms, 8×8×8 k-mesh): 56 to 69 s each on 4 vCPUs (AMD EPYC), summing to 5.1 min.", "The learned potential PET-OMat, screening of polarisation-switching paths (10 atoms, 3 paths): 14 s on 4 vCPUs (AMD EPYC).", "Together these used 31 vCPU-minutes."]}}